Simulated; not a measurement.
{"formula": "BaCdSn2F8", "space_group": "P2/m", "property": "spin–orbit splittings at the band edges", "method": {"name": "r²SCAN with spin–orbit coupling", "program": "dft", "known_error": "In our tests on 11 semiconductors with no atom heavier than tellurium, r²SCAN's split-off energies were typically 5% under the measured ones (in Carrier and Wei, arXiv:cond-mat/0403409), while its gaps are usually too narrow, and its spin splittings have had only one test against measurement (Sakano et al., arXiv:1205.3005)."}, "notes": ["The bands, and so the gap, were made self-consistent with spin–orbit coupling, with no atom moved.", "The crystal has an inversion, which with time reversal keeps every level twofold, so no band's spins are split.", "Coordinates of k are in the reciprocal axes of the conventional cell.", "The remaining notes are on the crystal's structure and ground state.", "The gap of a halide in r²SCAN+rVV10 is typically 25 to 35% too narrow, by our tests."], "caution": "The crystal's structure or ground state is in some doubt; see the notes after the results.", "structure": {"cell": {"a": 6.123, "b": 4.236, "c": 7.585, "beta": 89.44}, "sites": [["Ba", "1a", 0, 0, 0], ["Cd", "1c", 0, 0, 0.5], ["Sn", "2n", 0.446, 0.5, 0.7267], ["F", "2m", 0.223, 0, 0.2873], ["F", "2m", 0.3109, 0, 0.7451], ["F", "2n", 0.1177, 0.5, 0.6372], ["F", "2n", 0.2766, 0.5, 0.9746]], "relaxed_in": "r²SCAN+rVV10", "starting_structure": "a calculated one from the Alexandria database"}, "values": {"r²SCAN_gap_without_the_coupling_eV": 3.19, "r²SCAN_gap_with_the_coupling_eV": 3.17, "valence_top_at": "near k = (0.42, 0.5, 0)", "conduction_bottom_at": "Γ", "valence_spin_splitting_meV": 0, "valence_spin_splitting_coefficient_α_eV_Å": 0, "conduction_spin_splitting_meV": 0, "conduction_spin_splitting_coefficient_α_eV_Å": 0}, "ground_state": {"method": "r²SCAN+rVV10", "program": "dft", "energy_above_hull_meV_per_atom": 74, "magnetic_order": "none"}, "notes_on_the_results": {"notes": ["Without the coupling, neither edge is a threefold level that lies clear of the other bands, so no split-off energy is given.", "The remaining notes are on the crystal's structure and ground state.", "The crystal's relaxation moved far from the starting structure."]}, "run_times": {"this_property": ["r²SCAN single point, 2 runs (12 atoms): 9 s (48 k-points) and 21 s (200 k-points) on 4 vCPUs (Intel Xeon).", "r²SCAN single point with band energies (12 atoms, 48 k-points, bands at 117 k-points): 9 s on 16 vCPUs (Intel Xeon).", "r²SCAN single point with band energies, 2 runs (12 atoms, 48 k-points): 9 s (bands at 10 k-points) and 17 s (bands at 50 k-points) on 4 vCPUs (Intel Xeon).", "r²SCAN+SOC single point with band energies (12 atoms, 48 k-points, with a search for the band edges over many further k-points): 9 s on 16 vCPUs (AMD EPYC).", "Together these used 8.5 vCPU-minutes."]}}